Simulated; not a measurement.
{"formula": "La2Rh3Ga", "space_group": "R-3m", "property": "optical response and colour of a metal", "method": {"name": "r²SCAN", "program": "dft", "known_error": "In our tests on 21 metals, its reflectance near 633 nm missed the measured one by 4 percentage points in the median, but by 19 to 28 in copper, TiN and AuAl₂, and in an earlier test by 38 in VN."}, "notes": ["The spectrum is that of independent particles, without local fields or spin–orbit coupling. The free electrons' damping isn't calculated, but taken as 0.1 eV. The transitions between bands are smeared by 0.1 eV, and their lifetimes, which would smooth peaks and dips, are left out.", "A reflectance is a flat surface's at normal incidence, and the colour is that of its mirror reflection in daylight. They and ε are means over polarisations. The film is free-standing and has that mean ε, and the sunlight is AM1.5G. The sphere is far smaller than the wavelength, and a value for a range is a mean over photon energy. The dip is the lowest clear local minimum from 390 to 750 nm, and its place is only rough.", "r²SCAN misplaces the f levels of La, so the transitions from or to them are unreliable.", "The lowest plasmon is taken as the first energy at which ε₁ rises through zero with an ε₂ under 2, or under 5 if that zero is sharp. The strongest peak of energy loss can lie far higher. Over 8 eV ε₁ often grazes zero, so the plasmon can be many eV wide, and another zero could have counted. Its energy hasn't been tested against measurement."], "structure": {"cell": {"a": 5.767, "c": 11.912}, "sites": [["La", "6c", 0, 0, 0.3653], ["Rh", "9d", 0.5, 0, 0.5], ["Ga", "3a", 0, 0, 0]], "relaxed_in": "r²SCAN", "starting_structure": "a calculated one from the Alexandria database"}, "values": {"unscreened_plasma_energy_of_free_electrons_eV": 3.74, "least_unscreened_plasma_energy_over_polarisations_eV": 3.55, "polarisation_of_plasmon_and_onset": "along c", "lowest_plasmon_eV": 12.78, "interband_onset_eV": null, "reflectance_percent": {"450 nm": 50, "550 nm": 55, "633 nm": 57, "650 nm": 57}, "permittivity_at_633_nm": {"ε1": 2.3, "ε2": 27}, "dip_in_reflectance": {"wavelength_nm": 490, "reflectance_percent": 50}, "interband_ε2": {"0.5 eV": 34, "0.75 eV": 32, "1 eV": 35, "1.25 eV": 34, "1.5 eV": 28, "2 eV": 26, "3 eV": 18, "5 eV": 10}, "colour_CIELAB": {"L*": 79, "a*": 2, "b*": 4, "C*": 5}, "sunlight_absorbed_by_an_opaque_piece_percent": 43, "daylight_through_a_10_nm_film_percent": 20, "width_of_hyperbolic_range_eV": 0.0, "absorption_of_a_small_sphere_in_water_um2_per_um3": {"400 to 700 nm": 12, "700 to 1350 nm": 4.3}, "mean_interband_ε2_from_800_to_2500_nm": 33}, "ground_state": {"method": "r²SCAN", "program": "dft", "energy_above_hull_meV_per_atom": 0, "magnetic_order": "none"}, "notes_on_the_results": {"notes": ["The free electrons' plasma energy is 3.74 eV (3.5 across c and 4.1 along c). The plasmon is given for light polarised along c, where the crystal conducts best. That polarisation's ε₁ first rises through zero at 0.67 eV, but with an ε₂ of 40 that is too damped to count as a plasmon. The lowest zero that is sharp, or has little loss, is the plasmon at 12.78 eV.", "For light polarised along c, the ε₂ of the transitions between bands is already over 1 at 0.3 eV, the lowest energy that is looked at, so no onset is given. A clear window, in which it stays under 1 just above the plasmon, is looked for only where the plasmon lies under 5 eV.", "At 633 nm, depending on the polarisation, it reflects 57% across c and 59% along c, a contrast of 2 points.", "The absorption of a small sphere of it in water has no strong, clear peak between 0.5 and 5 eV, but rises to 55 μm² per μm³ by 5 eV. The sphere's plasmon needs ε₁ near −3.5 and a small ε₂.", "From 2.02 eV to 2.41 eV, ε₁ is negative for one polarisation and positive for another, and that is the widest of several such stretches. But to count as hyperbolic it has to be larger in size than ε₂ in both, and no such range is 0.05 eV wide. Within that stretch it comes nearest at 2.28 eV, where ε is −2.1 + 19i across c and 3.2 + 23i along c."]}, "run_times": {"this_property": ["r²SCAN single point with independent-particle optics (6 atoms, 676 k-points, 338-point k-mesh for the optics, 118 bands, k·p interpolation between the k-points): 86 s on 4 vCPUs (AMD EPYC)."]}}